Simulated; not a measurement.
{"title": "H₂O breaking the Si–O back bond of (*O)₃SiF, on α-cristobalite SiO₂(101) with 4.9 single silanols per nm² (strained by +2%)", "sort": "cleavage of a back bond", "process": "chemical etching, by neutral molecules or atoms in a vacuum, with no ions, light or solvent", "equation": "(*O)₃SiF + H₂O(g) → (*O)₂SiF(OH) + *OH", "notation": "A star marks an atom that is bound to the rest of the solid, a dot a dangling bond, and (g) one molecule or atom in the gas.", "surface": "α-cristobalite SiO₂(101) with 4.9 single silanols per nm². The slab was stretched by 2% along both directions of its plane, and its held atoms kept their heights. On the reacting Si atom, F took the place of OH.", "molecules": ["H₂O, water"], "series": [{"series": "A molecule breaks one of a surface atom's bonds (the proton's relay: none; the surface: α-cristobalite SiO₂(101) with 4.9 single silanols per nm²; the site: 1; the bond: to *O (a back bond); the atom's end groups: F; the atom's bonds to the solid: 3; the strain, in %: 2)", "what_changes": "the etchant", "here": "H₂O"}, {"series": "A molecule breaks one of a surface atom's bonds (the etchant: H₂O; the proton's relay: none; the surface: α-cristobalite SiO₂(101) with 4.9 single silanols per nm²; the site: 1; the bond: to *O (a back bond); the atom's end groups: F; the atom's bonds to the solid: 3)", "what_changes": "the strain, in %", "here": "2"}], "method": {"slab": "The slab was cut from the bulk crystal, with two sheets of tetrahedra. Its lowest layers are held at the bulk's places, and their cut bonds are capped with H. Its top was annealed with the learned potential PET-MAD-S 1.6, and r²SCAN+rVV10 then chose among several forms. For this record DFT relaxed all but the 40 held atoms of the slab's 111 (Si₃₂H₁₅O₆₃F), in a periodic cell of 13.11 by 13.11 Å at 99° (1.70 nm²) that is 22.5 Å high. The cell's sides and the held atoms' places were set beforehand, with our DFT code, another plane-wave PAW code.", "dft": "Plane-wave PAW DFT in VASP 6.6.1, with a cutoff of 500 eV, the Γ point alone, Gaussian smearing of 0.01 eV and a dipole correction. Each gas is one molecule in a box, at the same cutoff. The PAW datasets are VASP's F_GW_new, H_GW, O_GW_new and Si, whose projectors are applied in real space on slabs. Structures were converged on r²SCAN+rVV10's own forces, to 0.03 eV/Å unless a doubt says otherwise, by our optimiser, in which a learned potential only chooses the next point. Each energy is then a single point from a fresh start, with its total moment held at a whole number. Where a closed shell on a slab had orbitals that polarise easily, or a narrow gap, a start with opposed moments was tried too, and a triplet if that won, if the gap was narrow or, in r²SCAN+rVV10, if one atom had filled and empty levels close together. A molecule with a small gap was tried at other total moments. Other methods began from r²SCAN+rVV10's moments, and on a slab kept an open shell's total. The lowest state is given, and that search can miss a lower one. The values in HSE06-D3(BJ), rev-vdW-DF2 and RPBE are such single points on r²SCAN+rVV10's structures, and not those methods' own minima or saddles. RPBE has no dispersion term, so can put a state that dispersion binds, as it does a large adsorbed molecule, far too high. Short launches in RPBE start each run, seed its spins, and print the charges of r²SCAN+rVV10's orbitals, which they then hold still. Their energies and forces, of which VASP can warn, aren't used. HSE06's exact exchange is on VASP's coarser grid (PRECFOCK = Fast), which by an estimate puts about 1% of such cases off by 0.02 to 0.05 eV, or over 10% of a small value.", "search": "Paths were searched with the potential PET-MAD (PET-MAD-S 1.6, learned from r²SCAN without spin), with D3(BJ) added. From 3 choices of reacting atoms it relaxed 191 poses with the bonds half made, tried to climb from 20 of them to saddles, and drove the bonds from 16 other starts, and found 35 paths, repeats included. 7 of the lowest paths were then tried in DFT. The record gives one that runs downhill from the gas if there is one, and otherwise the lowest, preferring those without side reactions. Each saddle has a negative curvature in DFT, and was followed down on both sides. A lower path, or another reaction altogether, may exist. Any barrier between the gas and the path's start wasn't searched for in DFT. Beside those counts, a second search from 29 new starts, with another learned potential, offered DFT two further paths. The lowest product was also sought by a second search, from new starts.", "clusters": "A value “on a cluster” is the slab's in HSE06-D3(BJ), plus the named method's less HSE06-D3(BJ)'s on H7FO4Si2, which is cut from each structure around the reacting atoms, with H on its 5 cut bonds. A gas is its own cluster. Those runs are PySCF's, all-electron and scalar-relativistic (X2C), with density fitting and no counterpoise correction. The functionals are in x2c-TZVPPall with added diffuse functions, and the VV10 and rVV10 terms are evaluated on densities that were converged without them. CCSD(T) is on restricted Hartree–Fock orbitals in x2c-TZVPPall, with a frozen core, and without the empty natural orbitals that MP2 and HSE06 hardly fill. MP2 adds those orbitals and the step to x2c-QZVPPall with diffuse functions, without extrapolating. Whatever the cluster leaves out, such as most of a molecule's binding by dispersion, stays the hybrid's. As a test of the cut, the change from r²SCAN+rVV10 to HSE06-D3(BJ) in the barrier differs by 0.03 eV between cluster and slab, or 2% of that value. In six steps of deposition, ωB97M-V's values on a cluster lay a mean 0.07 eV (6%) from its values on the whole slab in our DFT code, mostly binding more, and 0.19 eV (25%) for one adsorption.", "zero_point_terms": "They are harmonic, from the vibrations of 9 atoms at and around the reacting bonds, with all the others held. DFT's are from central differences of 0.03 Å, which soften the turning of an X–H, so that a free H₂'s or HF's reads up to about 200i cm⁻¹. "}, "known_errors": ["Where 17 saddles from the same search were set against experiments, mostly for small molecules on silicon and metals, r²SCAN+rVV10's energy from the gas was off by 0.38 eV on average (70% of their mean size), and too low in 16. Against seven measured activation energies of eliminations from silanes, halodisilanes and germanes in the gas, r²SCAN+rVV10 with zero-point terms was off by 0.18 eV on average (8%), and missed our mark on the changes between like reactions (0.28 eV off, or about 100% of their mean size). On those molecules ωB97M-V (7%) and CCSD(T) (5%) met our marks. The highest step of one atom's removal didn't predict the measured activation energies of eight whole etches of Si and SiO₂, and missed our mark. Three of those, all by halogens or their atoms, had a stage for which no path to a stable product was found, and the other five were off by 0.8 eV on average (about 80%). These checks, and any counts of repeated searches, are from calculations in our DFT code, another code. The quickest 26 of 28 steps that were searched afresh in both codes had the same sort of outcome, though in one a search found only a part of the path. Their r²SCAN+rVV10 barriers and other energies differed by a mean 0.018 eV (under 2%), and by at most 0.05 eV but for two reaction energies (0.13 and 0.28 eV), whose searches probably found different products. The other 2 weren't compared.", "In a random 44 steps with a whole barrier, a harder search from another seed moved that by a mean 0.04 eV (3%), and lowered no highest saddle by over 0.05 eV, but in two it found only a barrier 0.3 or 0.5 eV (5 or 48%) higher. Of eight with a partial or stray path, it lowered one by 1.05 eV (75% of those barriers' mean). Of 11 with no barrier, it gave a saddle in one. ", "Energies are electronic ones, extrapolated to no smearing, with no zero-point, thermal or entropy terms and no spin–orbit coupling. They hold for this slab and coverage, and the slab's size wasn't varied for this case."], "doubts": ["Some of these results are doubtful; see the notes after them."], "reacting_bonds": {"mechanism_searched": "The reacting Si atom gains OH, and the O atom from which it parts gains H.", "site_and_mechanism": "directly", "bonds_to_form": ["Si81–O112", "O85–H113"], "bonds_to_break": ["O112–H113", "Si81–O85"]}, "outcome": "One saddle was found on the path.", "values": [{"quantity": "barrier", "definition": "The energy of the saddle less that of the adsorbed complex. The path itself starts 0.48 eV above the latter, and no barrier between those two was calculated.", "eV": {"r²SCAN+rVV10": 1.62, "CCSD(T) on a cluster": 1.89, "HSE06-D3(BJ)": 1.72, "rev-vdW-DF2": 1.58, "RPBE": 1.82, "ωB97M-V on a cluster": 1.76}, "agreement": "The slab's 3 methods with dispersion span 0.14 eV, or 9% of r²SCAN+rVV10's value.", "zero_point_term_to_add_eV": {"r²SCAN+rVV10": -0.1}}, {"quantity": "saddle's energy from the gas", "definition": "The energy of the saddle less that of the reactants apart. It's negative where the saddle lies below the gas's level.", "eV": {"r²SCAN+rVV10": 0.9, "CCSD(T) on a cluster": 1.22, "HSE06-D3(BJ)": 1.04, "rev-vdW-DF2": 0.92, "RPBE": 1.48, "ωB97M-V on a cluster": 1.09}, "agreement": "The slab's 3 methods with dispersion agree on the sign, and span 0.14 eV, or 16% of r²SCAN+rVV10's value. RPBE, without dispersion, has the same sign as r²SCAN+rVV10.", "zero_point_term_to_add_eV": {"r²SCAN+rVV10": 0.0}}, {"quantity": "reverse barrier", "definition": "The energy of the saddle less that of the path's end.", "eV": {"r²SCAN+rVV10": 0.7, "CCSD(T) on a cluster": 0.82, "HSE06-D3(BJ)": 0.69, "rev-vdW-DF2": 0.58, "RPBE": 0.6, "ωB97M-V on a cluster": 0.77}, "agreement": "The slab's 3 methods with dispersion span 0.12 eV, or 17% of r²SCAN+rVV10's value.", "zero_point_term_to_add_eV": {"r²SCAN+rVV10": -0.08}}, {"quantity": "adsorption energy", "definition": "The energy of the adsorbed complex less that of the reactants apart. It's negative where the gas binds, before it reacts. Only places near the reacting sites were searched.", "eV": {"r²SCAN+rVV10": -0.71, "CCSD(T) on a cluster": -0.67, "HSE06-D3(BJ)": -0.68, "rev-vdW-DF2": -0.66, "RPBE": -0.34, "ωB97M-V on a cluster": -0.67}, "agreement": "The slab's 3 methods with dispersion agree on the sign, and span 0.05 eV, or 7% of r²SCAN+rVV10's value. RPBE, without dispersion, has the same sign as r²SCAN+rVV10.", "zero_point_term_to_add_eV": {"r²SCAN+rVV10": 0.1}}, {"quantity": "reaction energy", "definition": "The energy of the path's end less that of the reactants apart. It's negative where the step releases energy. The product is the minimum in which this path ends, and may not be the lowest.", "eV": {"r²SCAN+rVV10": 0.21, "CCSD(T) on a cluster": 0.4, "HSE06-D3(BJ)": 0.35, "rev-vdW-DF2": 0.35, "RPBE": 0.88, "ωB97M-V on a cluster": 0.32}, "agreement": "The slab's 3 methods with dispersion agree on the sign, and span 0.14 eV, or 67% of r²SCAN+rVV10's value. RPBE, without dispersion, has the same sign as r²SCAN+rVV10.", "zero_point_term_to_add_eV": {"r²SCAN+rVV10": 0.08}}, {"quantity": "reaction energy to the lowest product found", "definition": "The same equation's energy, to the lowest product of a separate search over sites and conformers, which a learned potential proposed and DFT relaxed. No path to that product was calculated. This case's series take this value. Its route or site: directly. In it O57 is bonded to H113 and Si53; Si81 is bonded to F111, O78, O85 and O112; O112 is bonded to H114 and Si81; H113 is bonded to O57.", "eV": {"r²SCAN+rVV10": -0.18, "HSE06-D3(BJ)": -0.05, "rev-vdW-DF2": -0.1, "RPBE": 0.28}, "agreement": "The slab's 3 methods with dispersion agree on the sign, and span 0.13 eV, or 72% of r²SCAN+rVV10's value. RPBE, without dispersion, has the opposite sign to r²SCAN+rVV10."}], "rate_constants": {"about": "log₁₀ of rates in s⁻¹ over one saddle at one site, by harmonic transition-state theory. Each takes its method's energies, and r²SCAN+rVV10's quantum vibrations of the atoms that the zero-point terms cover, with those under 50 cm⁻¹ raised to that. The spread is that of the methods with dispersion. It isn't the whole error, since tunnelling, other paths, anharmonic motion and the other atoms' entropy are left out. None is given where a barrier is too low for the theory, or from a molecule that the method binds by under 3kT. They haven't been checked against measurements, and aren't rates of growth or etching.", "tables": [{"of": "From the gas over the saddle. It's for a free site and an ideal gas at 1 Torr, and holds while adsorbed molecules mostly desorb again. None is given where they would mostly fill the site.", "rates": [{"celsius": 25, "log10_per_second": {"r²SCAN+rVV10": null, "CCSD(T) on a cluster": -18.1, "HSE06-D3(BJ)": -15.1, "rev-vdW-DF2": -13.1, "RPBE": -22.5, "ωB97M-V on a cluster": -15.8}}, {"celsius": 250, "log10_per_second": {"r²SCAN+rVV10": -6.4, "CCSD(T) on a cluster": -9.5, "HSE06-D3(BJ)": -7.7, "rev-vdW-DF2": -6.6, "RPBE": -12.0, "ωB97M-V on a cluster": -8.2}, "spread_in_decades": 3.1}, {"celsius": 600, "log10_per_second": {"r²SCAN+rVV10": -2.9, "CCSD(T) on a cluster": -4.7, "HSE06-D3(BJ)": -3.7, "rev-vdW-DF2": -3.0, "RPBE": -6.2, "ωB97M-V on a cluster": -3.9}, "spread_in_decades": 1.8}]}, {"of": "From the adsorbed complex over the saddle. The molecule can desorb instead, so this doesn't rank gases by how readily they react.", "rates": [{"celsius": 25, "log10_per_second": {"r²SCAN+rVV10": -13.1, "CCSD(T) on a cluster": -17.7, "HSE06-D3(BJ)": -14.9, "rev-vdW-DF2": -12.5, "RPBE": -16.6, "ωB97M-V on a cluster": -15.5}, "spread_in_decades": 5.2}, {"celsius": 250, "log10_per_second": {"r²SCAN+rVV10": -2.1, "CCSD(T) on a cluster": -4.8, "HSE06-D3(BJ)": -3.2, "rev-vdW-DF2": -1.8, "RPBE": -4.1, "ωB97M-V on a cluster": -3.5}, "spread_in_decades": 3.0}, {"celsius": 600, "log10_per_second": {"r²SCAN+rVV10": 3.7, "CCSD(T) on a cluster": 2.1, "HSE06-D3(BJ)": 3.1, "rev-vdW-DF2": 3.9, "RPBE": 2.5, "ωB97M-V on a cluster": 2.8}, "spread_in_decades": 1.8}]}, {"of": "Backwards from the path's end over the saddle.", "rates": [{"celsius": 25, "log10_per_second": {"r²SCAN+rVV10": 2.3, "CCSD(T) on a cluster": 0.1, "HSE06-D3(BJ)": 2.3, "rev-vdW-DF2": 4.3, "RPBE": 3.9, "ωB97M-V on a cluster": 1.1}, "spread_in_decades": 4.2}, {"celsius": 250, "log10_per_second": {"r²SCAN+rVV10": 6.7, "CCSD(T) on a cluster": 5.5, "HSE06-D3(BJ)": 6.7, "rev-vdW-DF2": 7.8, "RPBE": 7.6, "ωB97M-V on a cluster": 6.0}, "spread_in_decades": 2.3}, {"celsius": 600, "log10_per_second": {"r²SCAN+rVV10": 9.0, "CCSD(T) on a cluster": 8.3, "HSE06-D3(BJ)": 9.0, "rev-vdW-DF2": 9.7, "RPBE": 9.6, "ωB97M-V on a cluster": 8.6}, "spread_in_decades": 1.4}]}]}, "states": {"about": "All of these are r²SCAN+rVV10's, unless a key names another method. An atom's number is its place in the cell, and a bonded neighbour is any atom within about 1.3 times the sum of the covalent radii, which at a saddle can be a mere contact. Energies count from the surface before the step, with any arriving gas far away. An imaginary wavenumber is from DFT's curvature along a direction that the optimiser's model gave, so its size is roughly a lower limit. Stiff vibrations are the harmonic ones above 1300 cm⁻¹, of the atoms around the reacting bonds alone. A slab's gap and edges are those of the whole thin slab at its k-points, surface states and underside included, so they aren't the material's own. Where a molecule has no bound empty level, its LUMO is a state of its box. The dipole is the whole cell's, and is positive where its positive end is on top. Bader's charges are from VASP's smooth valence density, in basins that critic2 found, and in tests lay up to 0.23 e from those of our DFT code (about 6% of Si's, and 10% of H's). ", "in_order": [{"state": "the surface before the step", "is": "a minimum", "lengths_Å": {"Si81–O85": 1.61}, "bonded_neighbours_Å": {"Si81": "F111 1.58, O85 1.61, O57 1.61, O78 1.61", "O85": "Si81 1.61, Si61 1.62"}, "bader_charges_e": {"Si81": 3.26, "O85": -1.62}, "gap_eV": {"r²SCAN+rVV10": 6.6, "HSE06-D3(BJ)": 7.63}, "band_edges_from_the_vacuum_eV": {"r²SCAN+rVV10": {"highest_filled": -8.14, "lowest_empty": -1.54}, "HSE06-D3(BJ)": {"highest_filled": -9.05, "lowest_empty": -1.42}}, "dipole_e_Å": -0.04, "angles_deg": {"Si81–O85–Si61": 143}}, {"state": "the arriving gas", "is": "a molecule of H₂O", "lengths_Å": {"O112–H113": 0.96}, "stiff_vibrations_per_cm": [1629, 3778, 3882], "bonded_neighbours_Å": {"O112": "H113 0.96, H114 0.96", "H113": "O112 0.96"}, "bader_charges_e": {"O112": -1.25, "H113": 0.62}, "homo_lumo_gap_eV": {"r²SCAN+rVV10": 7.19, "HSE06-D3(BJ)": 7.95}}, {"state": "the adsorbed complex", "is": "a minimum off the path, the lowest that was found with the gas whole, which may lie at another site", "energy_eV": -0.71, "lengths_Å": {"O112–H113": 0.97, "O112–H102": 1.68, "H114–F111": 1.99}, "stiff_vibrations_per_cm": [1664, 3660, 3778], "bonded_neighbours_Å": {"H102": "O98 0.99", "F111": "Si81 1.59", "O112": "H114 0.97, H113 0.97", "H113": "O112 0.97", "H114": "O112 0.97"}, "bader_charges_e": {"H102": 0.69, "F111": -0.85, "O112": -1.3, "H113": 0.65, "H114": 0.68, "sum over the atoms from the gas": 0.03}, "gap_eV": {"r²SCAN+rVV10": 6.32, "HSE06-D3(BJ)": 7.47}, "dipole_e_Å": -0.21}, {"state": "the path's start", "is": "a minimum", "energy_eV": -0.23, "lengths_Å": {"Si81–O112": 3.94, "O85–H113": 3.57, "O112–H113": 0.96, "Si81–O85": 1.6}}, {"state": "the saddle", "is": "a saddle", "energy_eV": 0.9, "lengths_Å": {"Si81–O112": 1.79, "O85–H113": 1.28, "O112–H113": 1.15, "Si81–O85": 1.85}, "angles_deg": {"H113–O112–Si81": 83, "O85–Si81–O112": 73, "O112–H113–O85": 125, "Si81–O85–H113": 78}, "imaginary_wavenumber_per_cm": 902, "stiff_vibrations_per_cm": [2072, 3789], "bonded_neighbours_Å": {"Si81": "O57 1.61, O78 1.62, O112 1.79, O85 1.85, F111 1.69", "O85": "Si61 1.63, Si81 1.85", "O112": "H114 0.96, H113 1.15, Si81 1.79", "H113": "O112 1.15"}, "bader_charges_e": {"Si81": 3.26, "O85": -1.55, "O112": -1.38, "H113": 0.67, "sum over the atoms from the gas": -0.04}, "gap_eV": {"r²SCAN+rVV10": 6.43, "HSE06-D3(BJ)": 7.42}, "dipole_e_Å": 0.1}, {"state": "the path's end", "is": "a minimum", "energy_eV": 0.21, "lengths_Å": {"Si81–O112": 1.63, "O85–H113": 0.96, "O112–H113": 1.98, "Si81–O85": 2.65}, "stiff_vibrations_per_cm": [3797, 3841], "bonded_neighbours_Å": {"Si81": "O57 1.60, O78 1.61, O112 1.63, F111 1.63", "O85": "H113 0.96, Si61 1.62", "O112": "H114 0.96, Si81 1.63", "H113": "O85 0.96"}, "bader_charges_e": {"Si81": 3.25, "O85": -1.49, "O112": -1.44, "H113": 0.7, "sum over the atoms from the gas": -0.08}, "gap_eV": {"r²SCAN+rVV10": 6.43, "HSE06-D3(BJ)": 7.4}, "dipole_e_Å": 0.16}]}, "structures": {"about": "Positions in Å of the reacting groups and the atoms that hold them, with the vacuum along +z. The minima and saddles are r²SCAN+rVV10's. The slab is periodic in its plane, so two bonded atoms may be printed a cell apart.", "the path's start": "O57 5.56 11.29 11.76; Si61 7.57 14.37 11.82; O78 3.96 13.28 12.39; Si81 5.34 12.53 12.77; O85 6.55 13.57 12.79; F111 5.15 11.93 14.22; O112 8.69 12.10 14.80; H113 9.37 12.78 14.83; H114 9.12 11.30 15.11", "the saddle": "O57 5.67 11.37 11.72; Si61 7.48 14.41 11.83; O78 3.89 13.30 12.43; Si81 5.10 12.32 12.90; O85 6.43 13.59 12.77; F111 4.14 11.12 13.61; O112 5.81 12.51 14.53; H113 6.55 13.19 13.98; H114 6.05 11.73 15.03", "the path's end": "O57 5.56 11.27 11.79; Si61 7.62 14.55 11.78; O78 3.76 13.06 12.50; Si81 4.78 11.93 13.03; O85 6.51 13.92 12.78; F111 3.87 10.72 13.62; O112 5.58 12.32 14.40; H113 6.72 13.78 13.71; H114 5.51 11.67 15.10"}, "notes_on_the_results": {"doubts": ["The path's start lies 0.48 eV above the adsorbed complex. No path up to it was converged, so a higher saddle may lie there."]}, "run_times": ["search for the lowest product with the learned potential PET-MAD and D3(BJ) (114 atoms): 646 s on 16 vCPUs (AMD EPYC).", "search for the step's paths with the learned potential PET-MAD and D3(BJ) (114 atoms): 2,723 s on 16 vCPUs (AMD EPYC).", "starts for a second search with the learned potential PET-MAD and D3(BJ) (114 atoms): 323 s on 8 vCPUs (AMD EPYC).", "searches for saddles and their ends with a learned potential, and not DFT (114 atoms): 35 s on one shared H100.", "single points on a second search's paths with the learned potential PET-MAD and D3(BJ) (114 atoms): 92 s on 4 vCPUs (AMD EPYC).", "first guesses at the step's saddles with the learned potential PET-MAD and D3(BJ) (114 atoms): 345 s on 16 vCPUs (AMD EPYC).", "relaxations with a learned potential, and not DFT (114 atoms): 55 s on one shared H100.", "checks of the proposed structures with the learned potential PET-MAD and D3(BJ) (114 atoms): 28 s on 8 vCPUs (AMD EPYC).", "single points of a molecule or a capped cluster in HSE06-D3(BJ), ωB97M-V, r²SCAN+rVV10, in a triple-zeta basis, in PySCF, 5 runs (3 to 14 atoms): 12 to 101 s each on 8 vCPUs (AMD EPYC, Intel Xeon).", "CCSD(T) of a molecule or a capped cluster in a triple-zeta basis, with MP2 in a quadruple-zeta one, in PySCF, 2 runs (3 to 11 atoms): 6 to 119 s each on 8 vCPUs (AMD EPYC, Intel Xeon).", "CCSD(T) of a molecule or a capped cluster in a triple-zeta basis, with MP2 in a quadruple-zeta one, in PySCF, 3 runs (14 atoms): 126 to 230 s each on 16 vCPUs (AMD EPYC)."]}